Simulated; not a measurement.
{"formula": "Ag2AuBi", "space_group": "P4/mmm", "property": "Bader charges", "method": {"name": "r²SCAN, with Bader's analysis of the density", "program": "our DFT code", "known_error": "In our tests on over 100 crystals, our DFT code's and VASP's mean charges of an element differed by 0.01 e in the median, and by about 0.3 e at most, in perchlorates, where our DFT code's match a calculation with all the electrons."}, "notes": ["A Bader charge is not an oxidation state: in a salt it's usually smaller, and in an alloy it also counts how the atoms share the space.", "Our own script averages the atoms' charges, and gives any maximum of the density on a bond between two like atoms of a non-metal or metalloid to those atoms.", "Electrons between the atoms, as in an electride, count as an atom's unless the density has a maximum there.", "The values leave out spin–orbit coupling."], "structure": {"cell": {"a": 4.315, "c": 4.387}, "sites": [["Ag", "2e", 0, 0.5, 0.5], ["Au", "1a", 0, 0, 0], ["Bi", "1c", 0.5, 0.5, 0]], "relaxed_in": "r²SCAN", "starting_structure": "a calculated one from the Alexandria database"}, "values": {"mean_charges_e": {"Ag": 0.06, "Au": -0.48, "Bi": 0.35}, "mean_basin_volumes_Å3": {"Ag": 18.3, "Au": 22.3, "Bi": 22.8}}, "ground_state": {"method": "r²SCAN", "program": "our DFT code", "energy_above_hull_meV_per_atom": 125, "magnetic_order": "none"}, "run_times": {"this_property": ["Our DFT code, r²SCAN single point with Bader charges (4 atoms, 2,592 k-points): 29 s on 4 vCPUs (Intel Xeon)."]}}